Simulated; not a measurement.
{"material": "amorphous Mg₀.₈Zr₀.₂O₁.₂ on 4H-SiC", "family": "amorphous insulators on GaN and silicon carbide", "design": {"channel": "4H-SiC", "host": "Mg", "guest": "Zr", "share": 0.2, "nitrogen": 0}, "what": "one cell of amorphous Mg₀.₈Zr₀.₂O₁.₂", "formula": "Mg44Zr11O66", "method": "Quenched from the melt with the learned potential PET-MAD, which also gave the vibrations, and relaxed with its cell in r²SCAN (our DFT code). The gap with vibrations is from one snapshot, so its difference from the gap at rest is noisy. A gap is at Γ. It passes over one filled level for every 20 anions, and up to as many empty ones that are spread over fewer than ten atoms. The optical permittivity is from r²SCAN in VASP.", "check_against_measurements": {"summary": "Barriers for holes were compared with 18 photoemission values from three groups, mostly of simple oxides on GaN. A change of insulator within one group's values was 0.63 eV off, against 1.03 eV for predicting no change, but among the metal oxides alone it was hardly better than predicting no change. Barriers for electrons failed the same check (1.6 eV off, no better than no change), and oxynitrides, the interface's own dipole and the other properties are unchecked.", "properties": {"barrier for holes": {"bar": "missed, with an error in a change of 0.63 eV, where 0.5 was allowed and predicting no change gives 1.03", "least_change_taken_as_resolved": "0.65 eV"}}, "failed": {"barrier for electrons": "an error in a change of 1.63 eV, against a bar of 0.50 and 1.60 for predicting no change"}}, "caveats": ["The hybrid's gaps of these glasses can miss those of real films by about 2 eV either way. Silica's is 9.9 eV against a measured 8.9 (Afanas'ev and Stesmans, 2000), and MgO's barriers on GaN are 2.3 eV for holes and 0.1 for electrons, against a measured 1.2 and 2.8 (Supardan and colleagues, 2019)."], "caution": "Some of these results are doubtful; see the notes after them.", "quench_ps": 15.0, "partly_crystallised": false, "density_g_cm3": 3.559, "optical_permittivity_zz": 3.286, "gap_ev": {"r2scan": 4.071, "hse06": 5.025, "dielectric_dependent_pbe0": 6.268, "dielectric_dependent_pbe0_with_vibrations": 5.912}, "cations": {"Mg": {"anions_around": 4.5, "median_bond_angstrom": 2.012}, "Zr": {"anions_around": 6.182, "median_bond_angstrom": 2.114}}, "largest_force_left_ev_angstrom": 0.037, "structure_from_learned_potential": {"lattice_angstrom": [[11.376, 0.0, 0.0], [0.0, 11.376, 0.0], [0.0, 0.0, 11.376]], "sites_fractional": [["Mg", 0.6703, 0.3476, 0.0637], ["Mg", 0.1034, 0.0421, 0.6384], ["O", 0.6443, 0.2137, 0.942], ["Mg", 0.1873, 0.8808, 0.4003], ["O", 0.4994, 0.1366, 0.6992], ["O", 0.1489, 0.7097, 0.8772], ["O", 0.0042, 0.3735, 0.3171], ["Mg", 0.9573, 0.725, 0.2462], ["Mg", 0.4069, 0.0781, 0.5568], ["O", 0.6422, 0.7281, 0.4418], ["Mg", 0.9492, 0.7979, 0.4778], ["O", 0.5605, 0.9149, 0.3249], ["Mg", 0.8136, 0.1287, 0.5427], ["O", 0.4894, 0.9193, 0.5885], ["O", 0.5816, 0.9555, 0.9004], ["O", 0.3779, 0.8131, 0.993], ["Mg", 0.4851, 0.5614, 0.1214], ["Zr", 0.2392, 0.1725, 0.0549], ["O", 0.079, 0.2095, 0.0088], ["Mg", 0.1072, 0.3311, 0.8884], ["O", 0.9329, 0.7492, 0.6449], ["O", 0.1894, 0.2369, 0.4204], ["O", 0.1507, 0.8775, 0.5711], ["O", 0.2971, 0.826, 0.7598], ["Zr", 0.3503, 0.8072, 0.5878], ["Mg", 0.744, 0.613, 0.072], ["O", 0.8446, 0.3171, 0.1187], ["O", 0.7725, 0.4264, 0.3943], ["Mg", 0.9258, 0.1682, 0.074], ["O", 0.3229, 0.5886, 0.0419], ["O", 0.2628, 0.3229, 0.1641], ["Mg", 0.7949, 0.9153, 0.087], ["Mg", 0.737, 0.4279, 0.5673], ["Zr", 0.6381, 0.7516, 0.259], ["O", 0.9195, 0.8254, 0.9863], ["Mg", 0.0183, 0.2164, 0.4102], ["O", 0.4465, 0.7089, 0.2296], ["O", 0.3212, 0.5184, 0.7956], ["Mg", 0.29, 0.7441, 0.1288], ["Mg", 0.9529, 0.3206, 0.6708], ["O", 0.4458, 0.4482, 0.3107], ["O", 0.3071, 0.412, 0.5639], ["O", 0.9871, 0.6498, 0.3979], ["Mg", 0.5924, 0.9848, 0.7303], ["O", 0.9959, 0.1716, 0.5797], ["Mg", 0.8061, 0.2921, 0.2907], ["O", 0.7614, 0.0502, 0.7095], ["Mg", 0.2001, 0.492, 0.6787], ["O", 0.9039, 0.6032, 0.1311], ["O", 0.3687, 0.0792, 0.9399], ["O", 0.062, 0.4668, 0.0183], ["O", 0.2817, 0.2886, 0.9106], ["Zr", 0.3424, 0.6708, 0.875], ["Mg", 0.8473, 0.9001, 0.6853], ["O", 0.6285, 0.2802, 0.2468], ["Mg", 0.211, 0.4831, 0.1115], ["O", 0.1767, 0.0942, 0.2094], ["O", 0.3242, 0.9745, 0.4376], ["O", 0.4387, 0.1833, 0.4009], ["Mg", 0.5812, 0.2814, 0.6651], ["Mg", 0.889, 0.4436, 0.9318], ["Mg", 0.2878, 0.1189, 0.3384], ["Mg", 0.3987, 0.859, 0.3211], ["O", 0.9359, 0.012, 0.1556], ["Mg", 0.1523, 0.6247, 0.4358], ["Mg", 0.1988, 0.2702, 0.5907], ["O", 0.2581, 0.122, 0.6578], ["O", 0.5605, 0.401, 0.5346], ["Zr", 0.544, 0.0854, 0.0109], ["O", 0.1624, 0.6431, 0.6119], ["O", 0.839, 0.9328, 0.4997], ["O", 0.6833, 0.8381, 0.6611], ["O", 0.0164, 0.9417, 0.7532], ["O", 0.9259, 0.593, 0.8543], ["O", 0.6723, 0.7743, 0.0777], ["O", 0.8024, 0.8285, 0.2642], ["O", 0.1154, 0.3542, 0.7179], ["O", 0.2588, 0.8786, 0.2324], ["O", 0.0296, 0.8821, 0.3369], ["Zr", 0.0084, 0.6739, 0.9884], ["Mg", 0.291, 0.9297, 0.9078], ["O", 0.5002, 0.4025, 0.0558], ["Mg", 0.3546, 0.1745, 0.7921], ["Mg", 0.4417, 0.4873, 0.6534], ["Mg", 0.9609, 0.4387, 0.1616], ["O", 0.7576, 0.2724, 0.6539], ["O", 0.5206, 0.6464, 0.8919], ["Mg", 0.8726, 0.5951, 0.6937], ["Mg", 0.5512, 0.8002, 0.9625], ["O", 0.2973, 0.7341, 0.4266], ["O", 0.8586, 0.0746, 0.9418], ["O", 0.446, 0.6649, 0.6248], ["O", 0.6571, 0.0393, 0.1417], ["O", 0.4397, 0.1399, 0.1614], ["Zr", 0.6576, 0.904, 0.4927], ["O", 0.2091, 0.5372, 0.2923], ["Zr", 0.5782, 0.1132, 0.2967], ["Zr", 0.0968, 0.775, 0.7124], ["Mg", 0.4069, 0.4062, 0.9083], ["Mg", 0.9913, 0.9703, 0.9184], ["O", 0.9122, 0.3022, 0.842], ["O", 0.1505, 0.9783, 0.9932], ["Mg", 0.925, 0.4917, 0.4234], ["O", 0.7044, 0.5607, 0.6839], ["Mg", 0.4387, 0.3186, 0.1913], ["O", 0.6543, 0.0817, 0.4571], ["Mg", 0.366, 0.596, 0.3389], ["Mg", 0.1795, 0.3685, 0.3137], ["Mg", 0.6173, 0.4493, 0.3376], ["Mg", 0.4205, 0.3479, 0.4524], ["O", 0.1034, 0.746, 0.1321], ["O", 0.6429, 0.5762, 0.2104], ["O", 0.9136, 0.4656, 0.59], ["O", 0.7271, 0.4815, 0.9673], ["O", 0.8674, 0.1515, 0.3665], ["Mg", 0.6179, 0.6851, 0.614], ["Zr", 0.1032, 0.9362, 0.1614], ["O", 0.5213, 0.3947, 0.7797], ["Mg", 0.8835, 0.9836, 0.3227], ["Mg", 0.6292, 0.5188, 0.8336], ["Zr", 0.7819, 0.181, 0.8275]]}, "structure_after_r2scan": {"lattice_angstrom": [[11.426, 0.075, 0.104], [0.075, 11.334, -0.121], [0.104, -0.121, 11.276]], "sites_fractional": [["Mg", 0.6682, 0.3496, 0.0687], ["Mg", 0.1034, 0.0421, 0.6324], ["O", 0.643, 0.2147, 0.9432], ["Mg", 0.187, 0.8782, 0.3948], ["O", 0.4998, 0.1333, 0.6973], ["O", 0.1519, 0.7007, 0.8719], ["O", 0.0074, 0.3782, 0.3198], ["Mg", 0.9722, 0.7214, 0.2524], ["Mg", 0.4081, 0.0724, 0.5563], ["O", 0.6096, 0.7182, 0.44], ["Mg", 0.9655, 0.807, 0.4863], ["O", 0.5549, 0.9165, 0.3176], ["Mg", 0.8184, 0.1254, 0.5435], ["O", 0.4876, 0.912, 0.5882], ["O", 0.5849, 0.9521, 0.8996], ["O", 0.378, 0.8132, 0.9829], ["Mg", 0.491, 0.5698, 0.0876], ["Zr", 0.2368, 0.1723, 0.0551], ["O", 0.0757, 0.2036, 0.0088], ["Mg", 0.1042, 0.3268, 0.8884], ["O", 0.9337, 0.7486, 0.6521], ["O", 0.1919, 0.24, 0.4189], ["O", 0.1357, 0.8714, 0.5604], ["O", 0.2843, 0.8371, 0.7554], ["Zr", 0.3493, 0.8082, 0.5877], ["Mg", 0.749, 0.6146, 0.0673], ["O", 0.8454, 0.3219, 0.1205], ["O", 0.7707, 0.4367, 0.3933], ["Mg", 0.9229, 0.1679, 0.0798], ["O", 0.3209, 0.5876, 0.0325], ["O", 0.2618, 0.3233, 0.1619], ["Mg", 0.7929, 0.9315, 0.0591], ["Mg", 0.7345, 0.4301, 0.5688], ["Zr", 0.6302, 0.7461, 0.2577], ["O", 0.9258, 0.8276, 0.9713], ["Mg", 0.0212, 0.2198, 0.4072], ["O", 0.4465, 0.7099, 0.2159], ["O", 0.3208, 0.5132, 0.7993], ["Mg", 0.2908, 0.7432, 0.1196], ["Mg", 0.9517, 0.3226, 0.6714], ["O", 0.4432, 0.4424, 0.3186], ["O", 0.3078, 0.4089, 0.5693], ["O", 0.9958, 0.6521, 0.4055], ["Mg", 0.5944, 0.9819, 0.7238], ["O", 0.9987, 0.1739, 0.5768], ["Mg", 0.8031, 0.2957, 0.2935], ["O", 0.7607, 0.051, 0.714], ["Mg", 0.1994, 0.4926, 0.6848], ["O", 0.9046, 0.6098, 0.1353], ["O", 0.3696, 0.0816, 0.9397], ["O", 0.0606, 0.4654, 0.0191], ["O", 0.277, 0.2873, 0.9105], ["Zr", 0.347, 0.6737, 0.8587], ["Mg", 0.8491, 0.9031, 0.6872], ["O", 0.6294, 0.2793, 0.2491], ["Mg", 0.2116, 0.4839, 0.1065], ["O", 0.1739, 0.0944, 0.2121], ["O", 0.319, 0.972, 0.4399], ["O", 0.4406, 0.1764, 0.407], ["Mg", 0.5823, 0.2767, 0.6637], ["Mg", 0.8893, 0.438, 0.9379], ["Mg", 0.29, 0.1164, 0.3388], ["Mg", 0.3979, 0.858, 0.3193], ["O", 0.9318, 0.0051, 0.154], ["Mg", 0.1601, 0.6229, 0.4407], ["Mg", 0.198, 0.2692, 0.5915], ["O", 0.2571, 0.1204, 0.6577], ["O", 0.561, 0.3989, 0.5369], ["Zr", 0.543, 0.0874, 0.0097], ["O", 0.1713, 0.6449, 0.6158], ["O", 0.8542, 0.943, 0.5085], ["O", 0.6902, 0.8386, 0.6472], ["O", 0.0188, 0.9481, 0.7515], ["O", 0.9185, 0.5885, 0.8607], ["O", 0.6838, 0.7811, 0.0813], ["O", 0.7796, 0.8332, 0.3162], ["O", 0.112, 0.3568, 0.7186], ["O", 0.2587, 0.8772, 0.2296], ["O", 0.0286, 0.8802, 0.3307], ["Zr", 0.0103, 0.6734, 0.9851], ["Mg", 0.2938, 0.9339, 0.9039], ["O", 0.4978, 0.3995, 0.0547], ["Mg", 0.3545, 0.174, 0.7901], ["Mg", 0.4413, 0.483, 0.6582], ["Mg", 0.9612, 0.4425, 0.166], ["O", 0.758, 0.2729, 0.6563], ["O", 0.5241, 0.6374, 0.9147], ["Mg", 0.8656, 0.5986, 0.6993], ["Mg", 0.5535, 0.8006, 0.9699], ["O", 0.3055, 0.7297, 0.4262], ["O", 0.8535, 0.0724, 0.9468], ["O", 0.4395, 0.6706, 0.6626], ["O", 0.6575, 0.0413, 0.1359], ["O", 0.439, 0.1396, 0.1646], ["Zr", 0.6764, 0.8939, 0.4752], ["O", 0.2107, 0.5401, 0.2879], ["Zr", 0.5785, 0.1095, 0.2972], ["Zr", 0.0954, 0.7779, 0.7158], ["Mg", 0.4021, 0.4047, 0.9105], ["Mg", 0.997, 0.9787, 0.9174], ["O", 0.9151, 0.2964, 0.844], ["O", 0.1534, 0.9783, 0.9919], ["Mg", 0.9244, 0.4976, 0.4276], ["O", 0.6978, 0.5659, 0.6863], ["Mg", 0.4371, 0.3211, 0.1909], ["O", 0.6624, 0.0729, 0.4529], ["Mg", 0.3695, 0.5948, 0.3241], ["Mg", 0.1823, 0.372, 0.314], ["Mg", 0.6139, 0.4527, 0.3381], ["Mg", 0.4221, 0.3436, 0.4562], ["O", 0.1045, 0.7466, 0.1277], ["O", 0.6396, 0.5727, 0.2007], ["O", 0.909, 0.467, 0.5934], ["O", 0.727, 0.477, 0.9675], ["O", 0.871, 0.1562, 0.3638], ["Mg", 0.6086, 0.6901, 0.617], ["Zr", 0.1033, 0.9369, 0.1596], ["O", 0.5206, 0.3903, 0.7821], ["Mg", 0.8834, 0.985, 0.3253], ["Mg", 0.6283, 0.5128, 0.8359], ["Zr", 0.7816, 0.1826, 0.8297]]}, "notes_on_the_results": {"known_limit": "Against 12 measured cases on GaN and SiC, ten of this method's conduction edges were within about 0.8 eV, as often high as low. MgO's was about 3 eV too low, and that of an oxide of Al and Ti 1.5 eV too high. So a change in the barrier for electrons between insulators was no better than predicting none. "}, "run_times": ["r²SCAN and HSE06 on the channel's crystal in our DFT code (8 atoms): 8 s on 16 vCPUs (Intel Xeon).", "melt, quench and vibrations of the glass with PET-MAD, 6 runs (121 atoms): 2,193 to 2,512 s each on 4 vCPUs (AMD EPYC).", "r²SCAN relaxation of the glass in our DFT code, 6 runs (121 atoms): 112 to 251 s each on 16 vCPUs (AMD EPYC, Intel Xeon).", "levels of the glass in our DFT code, once with HSE06 and twice with dielectric-dependent PBE0, 6 runs (121 atoms): 283 to 977 s each on 16 vCPUs (AMD EPYC, Intel Xeon).", "melt and quench of the insulator on the channel with PET-MAD, 10 runs (290 atoms): 828 to 1,618 s each on 16 vCPUs (AMD EPYC, Intel Xeon).", "r²SCAN relaxation of the stack in our DFT code, 10 runs (386 atoms): 156 to 354 s each on 16 vCPUs (AMD EPYC, Intel Xeon)."]}